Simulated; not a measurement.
{"material": "SrTiO₃/SrHf₀.₅Ti₀.₅O₃ on SrTiO₃(001)", "family": "junctions of perovskite oxides", "design": {"substrate": "SrTiO3", "face": "001", "first": "SrTiO3", "second": "SrHf0.5Ti0.5O3"}, "junction": "SrTiO₃/SrHf₀.₅Ti₀.₅O₃ on SrTiO₃(001)", "structure": "perovskite", "substrate": "SrTiO₃", "face": "(001)", "method": {"program": "dft", "version": "0.2.0 for most permittivities and relaxations of superlattices", "settings": "PAW at 520 eV. Each layer is relaxed in r²SCAN as a strained bulk crystal. Its band edges are those of a dielectric-dependent hybrid, which is PBE0 with its share of exact exchange set once to the inverse of the layer's electronic permittivity in r²SCAN. r²SCAN adds the shifts from a finer k-mesh and from spin–orbit coupling. The potentials at the atoms of an r²SCAN superlattice line up the two layers, whose middles are held while the interfaces relax, and the barriers are the mean of its two interfaces'."}, "check_against_measurements": {"summary": "The barrier for holes was compared with five measured junctions (Schafranek et al., 2011; Treske et al., 2015; Baniecki et al., 2017; Kim et al., 2019; Hoffmann et al., 2026), which are too few for a verdict. Two of the five are photoemission values that their authors think 0.3 and 0.4 eV too small, and two more junctions were left out since laboratories disagree. Its mean error was 0.58 eV in a value, more than the measured values' mean size of 0.34 eV, and 0.43 eV in a change between two junctions, which beats predicting no change (0.73 eV) only through one of the five. Two barriers calculated as 1.1 eV were measured as 0.16 and 0.30 eV, and one calculated as −0.54 eV as 0.15 eV. HSE06, which hadn't been chosen beforehand, did better on the same five, with 0.37 eV in a value and 0.16 eV in a change. The barrier for electrons did worse than predicting no change, with a mean error of 1.2 eV on six junctions, whose values were derived from valence offsets and gaps, or from tunnelling fits that their authors call underestimates (Kim et al., 2017 and 2019; Cho et al., 2021). Alloys and the gaps are unchecked.", "properties": {"barrier for holes": {"bar": "missed, with too few cases, an error in a change of 0.43 eV, against a bar of 0.35 and 0.73 for predicting no change, and an error in a value of 0.58 eV, against a bar of 0.17", "least_change_taken_as_resolved": "0.75 eV"}}, "failed": {"barrier for electrons": "an error in a change of 0.83 eV, against a bar of 0.13 and 0.27 for predicting no change"}}, "warnings": "An alloy is one small ordered cell, the interfaces are undoped, and the atoms don't vibrate. Whether a layer could be grown, or would relax its strain, separate or take another structure, is untested. Each bulk layer keeps a centre of inversion, so a ferroelectric is calculated unpolarised. The superlattice's free planes can polarise. In five junctions with a titanate, barring their moves in the plane changed the r²SCAN line-up by up to 0.05 eV. Relaxed in the DFT code's r²SCAN, eleven alloys' lattice constants lay from 0.1% below to 0.8% above the interpolated ones, so an alloy's strains can be out by that much. Two B cations in equal amounts are in rock-salt order, whose gap may be far from a random alloy's. The layers share an AO plane at one interface and a BO₂ plane at the other, and the barriers are the mean of the two. Those planes leave no charge even where the cations' valences differ, so any electron gas is left out.", "definitions": "The barrier for electrons is the second layer's conduction edge less the first's, and that for holes is the first's valence edge less the second's. Of the four methods, the last is the result, and the only one that the check against measurements speaks of. The substrate only sets the lattice in the plane. Strain is positive under tension, against a lattice that in an alloy is interpolated linearly between calculated ones.", "barriers_from_the_first_layer_into_the_second_eV": {"r²SCAN": {"electrons": 0.732, "holes": 0.287}, "HSE06": {"electrons": 0.775, "holes": 0.3}, "dielectric-dependent hybrid": {"electrons": 0.887, "holes": 0.488}, "that hybrid with spin–orbit coupling": {"electrons": 0.869, "holes": 0.492}}, "calculated_alignment": "straddling (type I)", "layers": [{"material": "SrTiO₃", "is_an_ordered_model_of_an_alloy": false, "strains_along_the_cell_vectors_in_the_plane_percent": [0.0, 0.0], "principal_strains_in_the_plane_percent": [0.0, 0.0], "strain_along_the_growth_percent": -0.07, "mean_bonds_A": {"Ti–O": 1.955}, "mean_B_O_B_angles_degrees": {"in the plane": 174.8, "across the plane": 172.7}, "electronic_permittivity_r2scan": 5.65, "share_of_exact_exchange": 0.177, "orbitals_of_the_edges_r2scan": {"valence": {"O 2p": 0.995, "Ti 3d": 0.005}, "conduction": {"Ti 3d": 1.0}}, "gap_eV": {"r²SCAN": 2.306, "HSE06": 3.384, "dielectric-dependent hybrid": 3.457, "that hybrid with spin–orbit coupling": 3.447}, "structure_before_relaxing_A": {"symbols": ["O", "O", "O", "O", "O", "O", "O", "O", "O", "O", "O", "O", "Ti", "Ti", "Ti", "Ti", "Sr", "Sr", "Sr", "Sr"], "cell": [[5.524, 0.0, 0.0], [0.0, 5.524, 0.0], [0.0, 0.0, 7.812]], "positions": [[1.2429, 1.5191, -0.195303], [4.0049, 1.2429, 0.195303], [1.5191, 4.2811, -0.195303], [4.2811, 4.0049, 0.195303], [0.276196, 0.0, 1.953], [2.485804, 2.762, 1.953], [1.2429, 1.5191, 4.101303], [4.0049, 1.2429, 3.710697], [1.5191, 4.2811, 4.101303], [4.2811, 4.0049, 3.710697], [-0.276196, 0.0, 5.859], [3.038196, 2.762, 5.859], [0.0, 0.0, 0.0], [2.762, 2.762, 0.0], [0.0, 0.0, 3.906], [2.762, 2.762, 3.906], [2.762, 0.0, 1.953], [0.0, 2.762, 1.953], [2.762, 0.0, 5.859], [0.0, 2.762, 5.859]]}, "structure_after_relaxing_A": {"symbols": ["O", "O", "O", "O", "O", "O", "O", "O", "O", "O", "O", "O", "Ti", "Ti", "Ti", "Ti", "Sr", "Sr", "Sr", "Sr"], "cell": [[5.524, 0.0, 0.0], [0.0, 5.524, 0.0], [0.0, 0.0, 7.806598]], "positions": [[1.380011, 1.382032, 7.718395], [4.142011, 1.379968, 0.088204], [1.381989, 4.144032, 7.718395], [4.143989, 4.141968, 0.088204], [0.123908, 0.000296, 1.95165], [2.638092, 2.762296, 1.95165], [1.380011, 1.382032, 3.991503], [4.142011, 1.379968, 3.815095], [1.381989, 4.144032, 3.991503], [4.143989, 4.141968, 3.815095], [5.400092, -0.000296, 5.854949], [2.885908, 2.761704, 5.854949], [0.0, -0.0, -0.0], [2.762, 2.762, -0.0], [0.0, -0.0, 3.903299], [2.762, 2.762, 3.903299], [2.764419, -0.000317, 1.95165], [-0.002419, 2.761683, 1.95165], [2.759581, 0.000317, 5.854949], [0.002419, 2.762317, 5.854949]]}}, {"material": "SrHf₀.₅Ti₀.₅O₃", "is_an_ordered_model_of_an_alloy": true, "strains_along_the_cell_vectors_in_the_plane_percent": [-2.26, -2.26], "principal_strains_in_the_plane_percent": [-2.26, -2.26], "strain_along_the_growth_percent": 2.23, "mean_bonds_A": {"Hf–O": 2.059, "Ti–O": 1.955}, "mean_B_O_B_angles_degrees": {"in the plane": 158.2, "across the plane": 179.8}, "electronic_permittivity_r2scan": 4.76, "share_of_exact_exchange": 0.21, "orbitals_of_the_edges_r2scan": {"valence": {"O 2p": 0.994}, "conduction": {"O 2p": 0.043, "Hf 5d": 0.229, "Ti 3d": 0.727}}, "gap_eV": {"r²SCAN": 3.325, "HSE06": 4.459, "dielectric-dependent hybrid": 4.833, "that hybrid with spin–orbit coupling": 4.808}, "structure_before_relaxing_A": {"symbols": ["O", "O", "O", "O", "O", "O", "O", "O", "O", "O", "O", "O", "Hf", "Ti", "Ti", "Hf", "Sr", "Sr", "Sr", "Sr"], "cell": [[5.524, 0.0, 0.0], [0.0, 5.524, 0.0], [0.0, 0.0, 8.103617]], "positions": [[1.2429, 1.5191, -0.202594], [4.0049, 1.2429, 0.202594], [1.5191, 4.2811, -0.202594], [4.2811, 4.0049, 0.202594], [0.276195, 0.0, 2.025904], [2.485805, 2.762, 2.025904], [1.5191, 1.2429, 4.254402], [4.2811, 1.5191, 3.849215], [1.2429, 4.0049, 4.254402], [4.0049, 4.2811, 3.849215], [-0.276195, 0.0, 6.077713], [3.038195, 2.762, 6.077713], [0.0, 0.0, 0.0], [2.762, 2.762, 0.0], [0.0, 0.0, 4.051808], [2.762, 2.762, 4.051808], [2.762, 0.0, 2.025904], [0.0, 2.762, 2.025904], [2.762, 0.0, 6.077713], [0.0, 2.762, 6.077713]]}, "structure_after_relaxing_A": {"symbols": ["O", "O", "O", "O", "O", "O", "O", "O", "O", "O", "O", "O", "Hf", "Ti", "Ti", "Hf", "Sr", "Sr", "Sr", "Sr"], "cell": [[5.524, 0.0, 0.0], [0.0, 5.524, 0.0], [0.000555, 0.000209, 8.171319]], "positions": [[1.155874, 1.687784, 8.16817], [3.836402, 1.155307, 0.002528], [1.688153, 4.368902, 8.168791], [4.36868, 3.836425, 0.003149], [0.004418, 0.000261, 2.085526], [2.757859, 2.761844, 2.000134], [1.606958, 1.074529, 4.088809], [4.449876, 1.606798, 4.083132], [1.074679, 3.917411, 4.088187], [3.917597, 4.449679, 4.08251], [5.520136, -5.2e-05, 6.085793], [2.766696, 2.762365, 6.171186], [-0.0, 0.0, -0.0], [2.762, 2.762, -0.0], [0.000277, 0.000104, 4.08566], [2.762277, 2.762104, 4.08566], [2.761443, 8.3e-05, 2.042822], [0.000834, 2.762021, 2.042838], [2.763112, 0.000126, 6.128497], [-0.00028, 2.762187, 6.128481]]}}], "superlattice": {"thicknesses_A": {"SrHf₀.₅Ti₀.₅O₃": 22.5, "SrTiO₃": 25.4}, "atoms_held": [1, 3, 6, 8, 11, 14, 17, 20, 23, 26, 29, 31, 34, 36, 39, 42, 45, 48, 51, 53, 56, 59, 63, 66, 70, 73, 76, 79, 82, 85, 89, 92, 95, 98, 102, 105, 108, 111, 115, 118], "structure_before_relaxing_A": {"symbols": ["O", "O", "O", "O", "O", "O", "O", "O", "O", "O", "O", "O", "O", "O", "O", "O", "O", "O", "O", "O", "O", "O", "O", "O", "O", "O", "O", "O", "O", "O", "O", "O", "O", "Hf", "Hf", "Hf", "Ti", "Ti", "Ti", "Ti", "Ti", "Hf", "Hf", "Hf", "Sr", "Sr", "Sr", "Sr", "Sr", "Sr", "Sr", "Sr", "Sr", "Sr", "Sr", "O", "O", "O", "O", "O", "O", "O", "O", "O", "O", "O", "O", "O", "O", "O", "O", "O", "O", "O", "O", "O", "O", "O", "O", "O", "O", "O", "O", "O", "O", "O", "O", "O", "O", "O", "O", "O", "O", "O", "Ti", "Ti", "Ti", "Ti", "Ti", "Ti", "Ti", "Ti", "Ti", "Ti", "Ti", "Ti", "Ti", "Sr", "Sr", "Sr", "Sr", "Sr", "Sr", "Sr", "Sr", "Sr", "Sr", "Sr", "Sr", "Sr"], "cell": [[5.524, 0.0, 0.0], [0.0, 5.524, 0.0], [0.001526, 0.000575, 47.842571]], "positions": [[1.156845, 1.68815, 47.839422], [1.155874, 1.687784, 8.16817], [1.156429, 1.687993, 16.339489], [3.836957, 1.155516, 8.173847], [3.837512, 1.155725, 16.345166], [1.689124, 4.369268, 47.840043], [1.688153, 4.368902, 8.168791], [1.688708, 4.369111, 16.34011], [4.369235, 3.836634, 8.174468], [4.36979, 3.836843, 16.345787], [0.004418, 0.000261, 2.085526], [0.004973, 0.00047, 10.256845], [0.005528, 0.000679, 18.428164], [2.757859, 2.761844, 2.000134], [2.758414, 2.762053, 10.171453], [2.758969, 2.762262, 18.342772], [1.606958, 1.074529, 4.088809], [1.607513, 1.074738, 12.260128], [1.608068, 1.074947, 20.431447], [4.449876, 1.606798, 4.083132], [4.450431, 1.607007, 12.254451], [4.450986, 1.607216, 20.42577], [1.074679, 3.917411, 4.088187], [1.075234, 3.91762, 12.259506], [1.075789, 3.917829, 20.430825], [3.917597, 4.449679, 4.08251], [3.918152, 4.449888, 12.253829], [3.918707, 4.450097, 20.425148], [5.520136, 5.523948, 6.085793], [5.520691, 5.524157, 14.257112], [2.766696, 2.762365, 6.171186], [2.767251, 2.762574, 14.342505], [2.767806, 2.762783, 22.513824], [0.0, 0.0, -0.0], [0.000555, 0.000209, 8.171319], [0.00111, 0.000418, 16.342638], [2.762555, 2.762209, 8.171319], [2.76311, 2.762418, 16.342638], [0.000277, 0.000104, 4.08566], [0.000832, 0.000313, 12.256979], [0.001387, 0.000522, 20.428298], [2.762277, 2.762104, 4.08566], [2.762832, 2.762313, 12.256979], [2.763387, 2.762522, 20.428298], [2.761443, 8.3e-05, 2.042822], [2.761998, 0.000292, 10.214141], [2.762553, 0.000501, 18.38546], [0.000834, 2.762021, 2.042838], [0.001389, 2.76223, 10.214157], [0.001944, 2.762439, 18.385476], [2.763112, 0.000126, 6.128497], [2.763667, 0.000335, 14.299816], [5.52372, 2.762187, 6.128481], [5.524275, 2.762396, 14.2998], [0.00083, 2.762605, 22.471119], [1.381537, 1.382607, 24.334573], [1.381537, 1.382607, 32.141171], [1.381537, 1.382607, 39.947769], [4.143537, 1.380543, 24.51098], [4.143537, 1.380543, 32.317578], [4.143537, 1.380543, 40.124176], [4.142011, 1.379968, 0.088204], [1.383515, 4.144607, 24.334573], [1.383515, 4.144607, 32.141171], [1.383515, 4.144607, 39.947769], [4.145515, 4.142543, 24.51098], [4.145515, 4.142543, 32.317578], [4.145515, 4.142543, 40.124176], [4.143989, 4.141968, 0.088204], [0.125434, 0.000871, 26.374426], [0.125434, 0.000871, 34.181024], [0.125434, 0.000871, 41.987622], [2.639618, 2.762871, 26.374426], [2.639618, 2.762871, 34.181024], [2.639618, 2.762871, 41.987622], [1.381537, 1.382607, 28.414279], [1.381537, 1.382607, 36.220877], [1.381537, 1.382607, 44.027475], [4.143537, 1.380543, 28.237871], [4.143537, 1.380543, 36.044469], [4.143537, 1.380543, 43.851067], [1.383515, 4.144607, 28.414279], [1.383515, 4.144607, 36.220877], [1.383515, 4.144607, 44.027475], [4.145515, 4.142543, 28.237871], [4.145515, 4.142543, 36.044469], [4.145515, 4.142543, 43.851067], [5.401618, 0.000279, 22.471127], [5.401618, 5.524279, 30.277725], [5.401618, 5.524279, 38.084323], [5.401618, 5.524279, 45.890921], [2.887434, 2.762279, 30.277725], [2.887434, 2.762279, 38.084323], [2.887434, 2.762279, 45.890921], [0.001526, 0.000575, 24.422776], [0.001526, 0.000575, 32.229374], [0.001526, 0.000575, 40.035972], [2.763526, 2.762575, 24.422776], [2.763526, 2.762575, 32.229374], [2.763526, 2.762575, 40.035972], [2.762, 2.762, -0.0], [0.001526, 0.000575, 28.326075], [0.001526, 0.000575, 36.132673], [0.001526, 0.000575, 43.939271], [2.763526, 2.762575, 28.326075], [2.763526, 2.762575, 36.132673], [2.763526, 2.762575, 43.939271], [2.765945, 5.524258, 26.374426], [2.765945, 5.524258, 34.181024], [2.765945, 5.524258, 41.987622], [5.523107, 2.762258, 26.374426], [5.523107, 2.762258, 34.181024], [5.523107, 2.762258, 41.987622], [2.761107, 0.000892, 22.471127], [2.761107, 0.000892, 30.277725], [2.761107, 0.000892, 38.084323], [2.761107, 0.000892, 45.890921], [0.003945, 2.762892, 30.277725], [0.003945, 2.762892, 38.084323], [0.003945, 2.762892, 45.890921]]}, "structure_after_relaxing_A": {"symbols": ["O", "O", "O", "O", "O", "O", "O", "O", "O", "O", "O", "O", "O", "O", "O", "O", "O", "O", "O", "O", "O", "O", "O", "O", "O", "O", "O", "O", "O", "O", "O", "O", "O", "Hf", "Hf", "Hf", "Ti", "Ti", "Ti", "Ti", "Ti", "Hf", "Hf", "Hf", "Sr", "Sr", "Sr", "Sr", "Sr", "Sr", "Sr", "Sr", "Sr", "Sr", "Sr", "O", "O", "O", "O", "O", "O", "O", "O", "O", "O", "O", "O", "O", "O", "O", "O", "O", "O", "O", "O", "O", "O", "O", "O", "O", "O", "O", "O", "O", "O", "O", "O", "O", "O", "O", "O", "O", "O", "O", "Ti", "Ti", "Ti", "Ti", "Ti", "Ti", "Ti", "Ti", "Ti", "Ti", "Ti", "Ti", "Ti", "Sr", "Sr", "Sr", "Sr", "Sr", "Sr", "Sr", "Sr", "Sr", "Sr", "Sr", "Sr", "Sr"], "cell": [[5.524, 0.0, 0.0], [0.0, 5.524, 0.0], [0.001526, 0.000575, 47.842571]], "positions": [[1.158126, 1.688348, 47.856675], [1.155874, 1.687784, 8.16817], [1.154632, 1.691131, 16.33442], [3.836957, 1.155516, 8.173847], [3.838049, 1.158379, 16.349038], [1.692603, 4.369739, 47.856018], [1.688153, 4.368902, 8.168791], [1.690053, 4.372606, 16.33367], [4.369235, 3.836634, 8.174468], [4.368998, 3.839255, 16.348238], [0.026946, 0.000621, 2.127381], [0.004973, 0.00047, 10.256845], [0.0218, 0.000343, 18.429982], [2.735573, 2.764317, 2.028946], [2.758414, 2.762053, 10.171453], [2.741688, 2.76472, 18.335913], [1.60674, 1.073364, 4.119802], [1.607513, 1.074738, 12.260128], [1.608815, 1.074843, 20.452825], [4.446285, 1.600266, 4.099758], [4.450431, 1.607007, 12.254451], [4.45699, 1.614662, 20.406731], [1.07656, 3.915271, 4.119796], [1.075234, 3.91762, 12.259506], [1.072803, 3.92019, 20.452976], [3.921156, 4.442836, 4.099348], [3.918152, 4.449888, 12.253829], [3.914077, 4.458341, 20.407207], [5.515154, 5.523215, 6.097882], [5.520691, 5.524157, 14.257112], [2.770553, 2.761461, 6.185121], [2.767251, 2.762574, 14.342505], [2.812247, 2.765092, 22.482648], [0.001378, -0.004684, 0.059442], [0.000555, 0.000209, 8.171319], [0.001482, 0.002178, 16.343088], [2.762555, 2.762209, 8.171319], [2.760588, 2.764602, 16.336553], [0.003383, -0.004937, 4.112736], [0.000832, 0.000313, 12.256979], [-0.003132, 0.003687, 20.430769], [2.762112, 2.757651, 4.10608], [2.762832, 2.762313, 12.256979], [2.764166, 2.765054, 20.41107], [2.759961, -0.009857, 2.074456], [2.761998, 0.000292, 10.214141], [2.759039, 0.006209, 18.386337], [0.005132, 2.75309, 2.074262], [0.001389, 2.76223, 10.214157], [0.003467, 2.769056, 18.386274], [2.766102, -0.004041, 6.140349], [2.763667, 0.000335, 14.299816], [5.522636, 2.758234, 6.140318], [5.524275, 2.762396, 14.2998], [-0.002312, 2.76152, 22.50094], [1.303667, 1.458324, 24.378738], [1.381537, 1.382607, 32.141171], [1.355402, 1.40828, 39.949386], [4.068458, 1.307984, 24.469455], [4.143537, 1.380543, 32.317578], [4.11801, 1.354387, 40.10302], [3.834346, 1.152652, 0.069387], [1.455449, 4.221199, 24.37769], [1.383515, 4.144607, 32.141171], [1.408778, 4.171056, 39.948261], [4.216839, 4.071458, 24.46854], [4.145515, 4.142543, 32.317578], [4.172103, 4.117496, 40.10164], [4.373653, 3.832077, 0.068534], [0.082806, 4.3e-05, 26.373306], [0.125434, 0.000871, 34.181024], [0.095339, -0.000414, 41.965487], [2.679808, 2.763711, 26.377306], [2.639618, 2.762871, 34.181024], [2.671295, 2.764174, 41.970436], [1.404592, 1.359201, 28.397028], [1.381537, 1.382607, 36.220877], [1.453238, 1.314042, 43.960422], [4.165165, 1.402578, 28.257064], [4.143537, 1.380543, 36.044469], [4.212179, 1.449972, 43.856482], [1.361594, 4.120216, 28.398031], [1.383515, 4.144607, 36.220877], [1.316443, 4.075286, 43.962789], [4.122585, 4.163137, 28.258509], [4.145515, 4.142543, 36.044469], [4.078626, 4.209837, 43.858978], [5.475183, 0.005354, 22.44413], [5.412925, 5.524821, 30.278523], [5.401618, 5.524279, 38.084323], [5.466737, 5.527803, 45.839962], [2.876458, 2.761843, 30.279672], [2.887434, 2.762279, 38.084323], [2.821532, 2.760534, 45.881321], [0.007543, -0.00112, 24.399352], [0.001526, 0.000575, 32.229374], [-0.002137, 0.00107, 40.018929], [2.761905, 2.760685, 24.433786], [2.763526, 2.762575, 32.229374], [2.767334, 2.763282, 40.031513], [2.76701, 2.756521, 0.0376], [-0.001634, -0.001062, 28.319403], [0.001526, 0.000575, 36.132673], [0.00463, 0.000392, 43.898966], [2.767576, 2.760996, 28.332624], [2.763526, 2.762575, 36.132673], [2.758692, 2.761811, 43.931719], [2.763223, 5.520899, 26.38229], [2.765945, 5.524258, 34.181024], [2.762635, 5.527113, 41.961555], [5.526293, 2.759287, 26.381976], [5.523107, 2.762258, 34.181024], [5.527101, 2.765426, 41.961322], [2.767893, 0.000795, 22.501327], [2.760977, -0.002975, 30.278171], [2.761107, 0.000892, 38.084323], [2.769366, -0.000511, 45.821212], [0.004413, 2.759029, 30.278059], [0.003945, 2.762892, 38.084323], [-0.003955, 2.760897, 45.821084]]}}, "run_times": ["r²SCAN relaxation of a strained layer in the DFT code, 2 runs (20 atoms): 23 to 38 s each on 16 vCPUs (AMD EPYC).", "r²SCAN bands and permittivity of a strained layer in the DFT code (20 atoms): 263 s on 16 vCPUs (AMD EPYC).", "r²SCAN, HSE06, dielectric-dependent hybrid and spin–orbit levels of a strained layer in the DFT code, 2 runs (20 atoms): 81 to 193 s each on 16 vCPUs (AMD EPYC).", "r²SCAN relaxation of a strained layer in the DFT code, 2 runs (20 atoms): 38 to 44 s each on 16 vCPUs (AMD EPYC).", "r²SCAN bands and permittivity of a strained layer in the DFT code (20 atoms): 134 s on 16 vCPUs (AMD EPYC).", "r²SCAN relaxation of the superlattice (120 atoms): 272 s on 16 vCPUs (Intel Xeon)."]}